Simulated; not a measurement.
{"material": "amorphous SiO₂/largely crystalline HfO₂ with an oxide layer of 50% C and 50% Gd", "family": "dipole layers between amorphous silica and largely crystalline hafnia", "design": {"dopant": "Gd", "codopant": "C", "share": 50}, "added_cations_1e14_per_cm2": {"C": 3.63, "Gd": 3.63}, "method": "Learned potentials made this structure. NEP89 quenched the two films, and PET-MAD relaxed them, and then, with every mass set to 25 u, melted the middle of the stack at 5000 K, held it at 3200 K for 4.5 ps, cooled it to 1400 K in 9 ps and then to 100 K, and relaxed it. r²SCAN in VASP at 420 eV (PAW, Γ point, dipole correction) then relaxed it for up to 12 steps, towards 0.12 eV/Å. Atoms tagged 0 stayed where the potentials put them, and those tagged 2 moved as one body. A threshold shift is the vacuum step of a blank, which is the same stack with a layer of HfO₂, less this stack's. The learned potential is poor for open 4f shells, so it melted Y in place of Gd, and only the DFT relaxation tells the two apart. There Gd is trivalent, with its 4f electrons held in the core, so their levels are left out of the gap. In trials with C alone, no chain of bonds joined the silica to the hafnia in 12 of 16 cells. The shift of such a cell is that of two separate faces with the oxide between them, and not of a bonded gate stack. About half of the carbon was free CO₂. Our DFT code has no PAW file of Eu, Gd or Yb with 4f in the core, so VASP calculated these cells. The undoped ones are our DFT code's.", "check_against_measurements": "This method missed its check: for six elements, differences between mean shifts were 0.32 V off, where 0.25 was allowed and predicting no change gives 0.44. That supports a large change's direction, and not its size. The other quantities are unchecked. No measured shift was compared for C. Measured with Gd alone, in other stacks: about −0.35 V from a cap of unknown dose, though +0.11 V without the gate's silicon overlayer (Caraveo-Frescas et al., Applied Physics Letters, 2012).", "limits": "There is no silicon channel, gate metal or fixed charge, and the layer was put at the interface by hand. The potentials have no explicit long-range electrostatics. PET-MAD's energies favour large dipoles more than r²SCAN's do, so it probably exaggerates differences between layers. The slab's free faces can set its gap. The melt's height is fixed by an assumed volume for each oxide, which the added thickness mostly repeats.", "note": "This is one small glass. Its step scatters from glass to glass by 0.6 to 1.2 V, depending on the layer, so only the mean of many is a prediction. A state's shares are of its weight inside VASP's PAW spheres, and another division would give other shares.", "zero_of_the_shifts": "The blank only adds HfO₂ to HfO₂, which should shift nothing, yet its vacuum step lies 0.26 ± 0.05 V from that of the stack with no layer, for an unknown cause. So the zero of these shifts is unsure by about that much, and those from the blank were mostly more negative than the measured ones.", "threshold_shift_of_all_cells_V": {"mean": -0.53, "standard_error": 0.09, "cells": 125, "mean_from_the_stack_with_no_layer": -0.276}, "r2SCAN": {"vacuum_step_hafnia_less_silica_eV": 0.293, "slab_gap_eV": 3.827, "highest_filled_state_shares": {"Si": 0.0, "O": 0.95, "Hf": 0.05, "Gd": 0.0, "C": 0.0}, "lowest_empty_state_shares": {"Si": 0.41, "O": 0.53, "Hf": 0.0, "Gd": 0.06, "C": 0.0}, "threshold_shift_V": -2.268, "largest_force_left_eV_per_angstrom": 0.704, "dopants": {"C": {"effective_coordination_number": 2.0, "oxygen_bond_angstrom": 1.168, "share_of_its_oxygens_on_Si": 0.0, "share_of_its_oxygens_on_Hf": 0.12}, "Gd": {"effective_coordination_number": 5.08, "oxygen_bond_angstrom": 2.248, "share_of_its_oxygens_on_Si": 0.33, "share_of_its_oxygens_on_Hf": 0.6}}, "Si_O_Si_bridges": 46, "oxygens_on_one_Si": 4, "O_O_bonds": 0}, "structure_from_the_learned_potentials": {"cell_angstrom": [10.5, 10.5, 30.0], "elements": "Si Si O O O Si O Si Si O O Si O O Si O O O O O O Si O O Si Si Si Si O O O Si O O O O Si O Si O O O O O Si O O O Si O O Si O Si O O Si O O O Si O Si O O O O O Si O Si O O O O Hf O Hf O Hf O O Hf O Hf Hf O O Hf O O O Hf O Hf O Hf O O O Hf O Hf O Hf Hf O Hf O O O O O O O O O O O O Hf O O O O Hf Hf O O Hf O O O Hf Hf Hf O Hf O O Hf O O O Gd O O O O C Gd O O O O Gd C O Gd O C O O C O O", "tags": "0110110001000111101101101011110110011101111111001001001110100000110001002121111122221222211212122111112211122121112121212212121212222122211122111111111111111111111111", "positions_angstrom": [[5.265, 9.789, 6.338], [7.564, 5.734, 9.392], [0.741, 6.921, 13.696], [4.364, 3.748, 6.743], [8.598, 5.189, 10.509], [0.784, 7.368, 12.056], [2.082, 4.79, 7.394], [4.171, 7.804, 8.352], [0.012, 1.104, 7.065], [3.426, 9.768, 11.997], [4.382, 6.175, 8.071], [0.307, 8.926, 6.074], [2.952, 1.602, 7.548], [0.023, 1.206, 13.246], [8.622, 8.655, 11.428], [6.492, 4.944, 15.414], [6.651, 6.03, 12.958], [5.263, 8.869, 7.716], [10.42, 3.431, 11.439], [8.976, 10.148, 11.907], [6.665, 4.502, 8.864], [3.594, 8.25, 11.453], [1.787, 2.928, 9.281], [0.81, 10.486, 6.177], [10.281, 10.151, 12.88], [8.231, 9.89, 6.311], [9.806, 7.65, 14.182], [6.281, 7.087, 11.788], [2.422, 7.224, 11.911], [1.776, 1.496, 11.644], [0.596, 0.721, 8.563], [5.684, 5.335, 14.111], [1.572, 3.45, 13.474], [3.448, 6.298, 5.702], [4.139, 8.991, 5.412], [7.077, 8.494, 11.754], [3.183, 0.763, 11.425], [6.458, 2.934, 11.148], [2.056, 1.378, 8.881], [0.742, 9.062, 12.017], [9.16, 8.265, 9.954], [9.987, 9.285, 14.269], [6.474, 6.583, 10.262], [4.926, 4.047, 13.295], [10.151, 4.743, 10.495], [4.301, 1.736, 12.079], [1.498, 8.148, 5.283], [10.365, 4.466, 8.87], [0.794, 2.482, 12.484], [6.758, 9.815, 5.652], [2.825, 8.132, 7.493], [5.769, 3.494, 9.736], [8.307, 6.558, 8.163], [2.994, 7.885, 5.886], [3.878, 8.166, 9.878], [3.093, 0.563, 9.819], [5.011, 3.182, 11.92], [8.932, 0.849, 6.702], [9.313, 7.538, 12.513], [9.318, 9.075, 5.384], [3.603, 5.219, 6.963], [0.397, 2.699, 6.955], [4.455, 2.186, 7.35], [5.073, 0.924, 6.513], [4.451, 4.046, 10.611], [0.45, 6.069, 11.078], [5.297, 2.321, 8.749], [10.45, 8.149, 7.492], [1.056, 3.74, 8.063], [4.819, 7.558, 12.193], [9.045, 8.014, 8.322], [8.076, 9.159, 7.744], [2.103, 5.698, 24.658], [3.886, 9.763, 19.003], [9.098, 5.698, 24.654], [9.104, 8.635, 19.548], [2.106, 1.864, 20.802], [3.838, 5.986, 20.548], [2.076, 7.143, 20.734], [7.32, 0.749, 20.572], [9.092, 2.889, 24.714], [2.097, 0.448, 24.664], [0.35, 1.74, 24.292], [0.353, 0.486, 22.708], [9.009, 3.383, 19.098], [9.105, 9.577, 23.194], [9.103, 0.449, 24.665], [0.349, 3.212, 22.905], [3.85, 6.988, 24.29], [0.149, 7.372, 19.004], [3.789, 7.274, 18.935], [5.6, 8.138, 24.717], [7.372, 5.997, 20.564], [5.596, 0.448, 24.65], [2.076, 8.591, 19.215], [7.358, 0.481, 22.708], [2.101, 4.326, 23.186], [9.112, 4.591, 20.757], [2.139, 4.566, 21.075], [9.117, 9.143, 17.113], [5.54, 3.299, 19.492], [5.571, 9.825, 21.02], [9.096, 4.323, 23.188], [7.336, 5.734, 22.708], [0.394, 6.006, 20.574], [3.863, 0.622, 20.553], [6.109, 1.476, 14.65], [5.593, 4.328, 23.19], [2.103, 2.89, 24.714], [9.115, 7.137, 20.982], [2.1, 8.14, 24.716], [0.319, 9.916, 19.154], [2.149, 9.85, 21.01], [9.273, 0.849, 16.432], [7.355, 8.458, 22.905], [9.049, 1.852, 20.724], [5.596, 5.696, 24.668], [9.074, 9.877, 21.11], [3.838, 0.479, 22.702], [3.897, 4.6, 19.067], [5.601, 9.569, 23.187], [5.593, 2.888, 24.714], [2.17, 2.769, 16.948], [3.852, 8.454, 22.897], [7.647, 7.292, 18.957], [3.845, 1.739, 24.284], [2.182, 3.323, 19.391], [3.848, 3.202, 22.889], [5.591, 4.586, 21.086], [7.35, 6.987, 24.292], [0.353, 8.458, 22.895], [0.355, 5.735, 22.703], [7.343, 3.208, 22.895], [0.328, 0.844, 20.579], [0.353, 6.992, 24.286], [2.102, 9.576, 23.188], [3.855, 5.731, 22.706], [5.632, 8.5, 19.138], [0.316, 2.38, 19.035], [5.64, 7.108, 20.64], [7.346, 1.742, 24.286], [9.106, 8.138, 24.717], [5.604, 1.855, 20.899], [6.955, 4.784, 18.928], [7.436, 6.014, 17.036], [9.251, 6.921, 15.469], [2.153, 5.579, 15.947], [7.285, 2.244, 18.962], [4.394, 6.22, 14.541], [7.091, 2.041, 14.388], [0.448, 6.155, 17.125], [2.547, 0.675, 16.034], [4.548, 9.161, 15.139], [9.194, 4.729, 17.548], [7.339, 9.822, 19.113], [2.47, 5.335, 13.911], [5.704, 9.172, 15.013], [5.768, 7.659, 17.255], [3.722, 7.063, 16.662], [3.897, 2.098, 19.03], [2.362, 1.713, 16.492], [8.065, 2.598, 14.113], [6.849, 9.18, 14.861], [9.205, 10.251, 16.764], [1.917, 8.044, 17.246], [0.968, 4.947, 18.911]]}, "structure_after_r2SCAN": {"cell_angstrom": [10.5, 10.5, 30.0], "elements": "Si Si O O O Si O Si Si O O Si O O Si O O O O O O Si O O Si Si Si Si O O O Si O O O O Si O Si O O O O O Si O O O Si O O Si O Si O O Si O O O Si O Si O O O O O Si O Si O O O O Hf O Hf O Hf O O Hf O Hf Hf O O Hf O O O Hf O Hf O Hf O O O Hf O Hf O Hf Hf O Hf O O O O O O O O O O O O Hf O O O O Hf Hf O O Hf O O O Hf Hf Hf O Hf O O Hf O O O Gd O O O O C Gd O O O O Gd C O Gd O C O O C O O", "tags": "0110110001000111101101101011110110011101111111001001001110100000110001002121111122221222211212122111112211122121112121212212121212222122211122111111111111111111111111", "positions_angstrom": [[5.265, 9.789, 6.338], [7.561, 5.736, 9.389], [0.679, 7.059, 13.612], [4.364, 3.748, 6.743], [8.584, 5.17, 10.502], [0.744, 7.475, 11.974], [2.082, 4.79, 7.394], [4.171, 7.804, 8.352], [0.012, 1.104, 7.065], [3.45, 9.754, 11.983], [4.382, 6.175, 8.071], [0.307, 8.926, 6.074], [2.952, 1.602, 7.548], [-0.035, 1.316, 13.088], [8.525, 8.731, 11.37], [6.686, 4.908, 15.352], [6.692, 6.02, 12.902], [5.263, 8.869, 7.716], [10.538, 3.525, 11.406], [8.894, 10.233, 11.8], [6.665, 4.502, 8.864], [3.6, 8.247, 11.439], [1.802, 2.931, 9.271], [0.81, 10.486, 6.177], [10.224, 10.263, 12.743], [8.231, 9.89, 6.311], [9.754, 7.806, 14.079], [6.258, 7.078, 11.768], [2.372, 7.288, 11.853], [1.876, 1.536, 11.66], [0.596, 0.721, 8.563], [5.809, 5.234, 14.084], [1.71, 3.459, 13.447], [3.448, 6.298, 5.702], [4.139, 8.991, 5.412], [6.981, 8.529, 11.682], [3.245, 0.754, 11.415], [6.592, 2.817, 11.069], [2.056, 1.378, 8.881], [0.682, 9.159, 11.883], [9.124, 8.293, 9.931], [9.969, 9.43, 14.144], [6.469, 6.594, 10.23], [5.214, 3.864, 13.319], [10.158, 4.804, 10.481], [4.438, 1.636, 12.051], [1.498, 8.148, 5.283], [10.365, 4.466, 8.87], [0.881, 2.555, 12.45], [6.758, 9.815, 5.652], [2.825, 8.132, 7.493], [5.831, 3.456, 9.744], [8.307, 6.558, 8.163], [2.994, 7.885, 5.886], [3.9, 8.173, 9.867], [3.086, 0.546, 9.808], [5.198, 3.056, 11.943], [8.932, 0.849, 6.702], [9.224, 7.646, 12.456], [9.318, 9.075, 5.384], [3.603, 5.219, 6.963], [0.397, 2.699, 6.955], [4.455, 2.186, 7.35], [5.073, 0.924, 6.513], [4.568, 3.987, 10.696], [0.388, 6.19, 11.0], [5.297, 2.321, 8.749], [10.45, 8.149, 7.492], [1.056, 3.74, 8.063], [4.77, 7.465, 12.182], [9.045, 8.014, 8.322], [8.076, 9.159, 7.744], [2.279, 5.948, 24.388], [4.051, 10.082, 18.74], [9.275, 5.948, 24.384], [9.275, 8.905, 19.319], [2.27, 2.119, 20.552], [4.029, 6.25, 20.352], [2.229, 7.391, 20.521], [7.48, 1.002, 20.322], [9.268, 3.138, 24.444], [2.274, 0.697, 24.394], [0.526, 1.989, 24.022], [0.53, 0.736, 22.438], [9.149, 3.614, 18.924], [9.281, 9.827, 22.924], [9.28, 0.699, 24.396], [0.525, 3.462, 22.636], [4.027, 7.238, 24.02], [0.319, 7.668, 18.815], [3.989, 7.639, 18.893], [5.776, 8.388, 24.447], [7.573, 6.28, 20.346], [5.772, 0.697, 24.38], [2.256, 8.836, 19.01], [7.534, 0.73, 22.438], [2.278, 4.575, 22.916], [9.3, 4.857, 20.545], [2.375, 4.818, 20.81], [9.314, 9.44, 16.891], [5.709, 3.556, 19.252], [5.737, 10.082, 20.749], [9.272, 4.573, 22.918], [7.513, 5.984, 22.438], [0.558, 6.285, 20.352], [4.018, 0.9, 20.296], [7.391, 2.045, 14.586], [5.77, 4.578, 22.92], [2.279, 3.14, 24.445], [9.286, 7.413, 20.758], [2.277, 8.39, 24.446], [0.497, 10.198, 18.888], [2.318, 10.112, 20.749], [9.688, 1.19, 16.383], [7.531, 8.708, 22.635], [9.209, 2.101, 20.469], [5.772, 5.946, 24.398], [9.258, 10.152, 20.854], [4.015, 0.728, 22.433], [4.085, 4.999, 18.684], [5.777, 9.819, 22.917], [5.769, 3.138, 24.445], [2.301, 2.965, 16.655], [4.028, 8.704, 22.627], [7.844, 7.56, 18.73], [4.022, 1.988, 24.014], [2.328, 3.6, 19.159], [4.024, 3.452, 22.619], [5.696, 4.833, 20.824], [7.526, 7.237, 24.022], [0.53, 8.708, 22.625], [0.531, 5.985, 22.433], [7.519, 3.458, 22.625], [0.501, 1.101, 20.328], [0.53, 7.242, 24.016], [2.278, 9.826, 22.918], [4.031, 5.981, 22.436], [5.789, 8.775, 18.932], [0.495, 2.669, 18.828], [5.864, 7.358, 20.413], [7.522, 1.991, 24.016], [9.282, 8.388, 24.448], [5.761, 2.104, 20.633], [7.164, 5.017, 18.771], [7.567, 6.212, 16.868], [9.186, 7.119, 15.364], [2.137, 5.639, 15.797], [7.429, 2.492, 18.736], [4.486, 6.046, 14.522], [8.24, 2.824, 14.41], [0.495, 6.402, 16.94], [2.362, 0.971, 15.447], [4.307, 9.089, 14.976], [9.342, 4.886, 17.361], [7.52, 10.082, 18.876], [2.486, 5.442, 13.802], [5.466, 9.143, 14.818], [5.852, 7.791, 17.094], [3.874, 6.783, 16.815], [4.04, 2.444, 18.812], [2.339, 1.965, 16.049], [9.096, 3.603, 14.21], [6.61, 9.215, 14.61], [9.518, 10.574, 16.647], [2.169, 8.081, 17.112], [1.147, 5.235, 18.701]]}, "run_times": ["melt and quench of 2 cells with the learned potential PET-MAD, 64 runs (166 atoms): 3,452 to 7,091 s each on 4 vCPUs (AMD EPYC).", "r²SCAN relaxation in VASP, 126 runs (166 atoms): 1,033 to 8,499 s each on 16 vCPUs (AMD EPYC, Intel Xeon).", "HSE06 single point in VASP, 4 runs (166 atoms): 1,476 to 3,916 s each on 16 vCPUs (AMD EPYC)."]}